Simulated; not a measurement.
{"formula": "SmAlO3", "space_group": "Pnma", "property": "effective masses", "method": {"name": "r²SCAN without spin–orbit coupling or phonons, as the bare bands' conductivity masses, averaged over each edge's carriers at 300 K", "program": "Our DFT code and BoltzTraP2 26.3.1", "known_error": "We have no test with 4f electrons in the core, and in our tests against HSE06 with spin–orbit coupling, r²SCAN's mean masses were 8% off for the electrons of 12 semiconductors and 13% off for the holes of nine, which were mostly too light."}, "notes": ["A carrier's mass is the harmonic mean over directions.", "The distance to the next band is the least at one k-point, among the states within 0.1 eV of the edge.", "Real 4f levels, which are left out, can lie within the gap, and then take the place of a band edge.", "Coordinates of k are in the reciprocal axes of the conventional cell.", "The remaining notes are on the crystal's structure and ground state.", "Sm is calculated as trivalent, with its 4f electrons held in the core, so their moment and levels are left out. Its PAW file is pslibrary's, regenerated with an added f projector that was set by agreement with VASP.", "Sm's empty 4f level may really lie below the conduction band, and narrow the gap.", "The gap in r²SCAN is usually too narrow, unless a real 4f level lies inside it."], "values": {"electron_mass_mₑ": 0.83, "electron_masses_by_direction_mₑ": {"along a": 0.58, "along b": 0.97, "along c": 1.2}, "electron_density_of_states_mass_mₑ": 0.87, "effective_density_of_conduction_states_at_300_K_per_cm3": 2e+19, "conduction_bottom_at": "Γ", "distance_to_the_next_conduction_band_eV": 0.55, "hole_mass_mₑ": 2.2, "hole_masses_by_direction_mₑ": {"along a": 1.9, "along c": 2.3, "along b": 2.4}, "hole_density_of_states_mass_mₑ": 4.7, "effective_density_of_valence_states_at_300_K_per_cm3": 2.6e+20, "valence_top_at": "zone-boundary point k = (0.5, 0, 0.5)", "distance_to_the_next_valence_band_eV": 0.0}, "structure": {"cell": {"a": 5.291, "b": 7.47, "c": 5.283}, "sites": [["Sm", "4c", 0.0292, 0.25, 0.4927], ["Al", "4a", 0, 0, 0], ["O", "4c", 0.4896, 0.25, 0.568], ["O", "8d", 0.2229, 0.5364, 0.7237]], "relaxed_in": "r²SCAN", "starting_structure": "a measured one from the Crystallography Open Database"}, "ground_state": {"method": "r²SCAN", "program": "our DFT code", "energy_above_hull_meV_per_atom": 0, "magnetic_order_without_4f_moments": "none"}, "notes_on_the_results": {"notes": ["Two bands meet at the valence top."]}, "run_times": {"this_property": ["Our DFT code, r²SCAN single point with band energies, 5 runs (20 atoms, 54 k-points): from 5 s (bands at 60 k-points) to 14 s (bands at 257 k-points) on 16 vCPUs (AMD EPYC), summing to 45 s.", "BoltzTraP2, band interpolation and Boltzmann transport (20 atoms, 7 bands, 557 irreducible k-points): 5 s on 4 vCPUs (AMD EPYC).", "Together these used 12 vCPU-minutes."]}}